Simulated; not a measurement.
{"series": "Crystals of M(hfac)(C2H4)2 (hfac is FC(F)(F)C(=O)C=C([O-])C(F)(F)F; C2H4 is C=C)", "what_changes": "the metal M, or the crystal's form", "about": "These values are gathered from the members' own records, and the series may have further members that aren't given here. A pair of members is compared in the methods that have both. The methods disagree on it if two put it in opposite orders, each by more than any stated margin, and it's otherwise too close to tell if one is within that margin. Signs are counted likewise. A percentage is null where the mean size is within the margin. Agreement between methods doesn't show that they're right.", "quantities": [{"quantity": "the static energy of sublimation, in kJ/mol", "methods_and_checks": ["Plane-wave PAW DFT in VASP 6.6.1, at 520 eV, without spin–orbit coupling. rev-vdW-DF2 relaxed the crystal, with its cell and in its starting symmetry unless a mode at Γ proved clearly unstable, and the free molecule. r²SCAN-D4, r²SCAN+rVV10 and, in all but the dearest crystals, PBE0-D4 are single points on those structures. The compound is taken to stay this crystal and to evaporate whole: melting, other crystal forms, the loss of a ligand and decomposition weren't calculated, so a value doesn't show that it can be sublimed. In a check against measurements, rev-vdW-DF2 met our marks for enthalpies and temperatures, but missed our mark for changes between like compounds. They're mostly halides, carbonyls, cyclopentadienyls and β-diketonates, with no amide or alkoxide. Some vibrations, single points and gases' shapes were redone after its first scores. On 69 measured crystals the enthalpy's mean error was 13% in rev-vdW-DF2, 13% in r²SCAN-D4, 19% in r²SCAN+rVV10 and 11% in PBE0-D4, with biases of +8%, +3%, +17% and +3%. Part of that is the measurements', as two of one compound differ by 13% on average, in the 39 that have several. In rev-vdW-DF2 the change between 92 like pairs was off by 14 kJ/mol (81% of its mean size), with the right sign in 40 of the 53 changes of 10 kJ/mol or more. On 29, the kelvins at which a measured pressure is reached were off by 8%, 12%, 8% and 12%, in that order of methods, and the pressures by a mean 1.0, 1.6, 1.0 and 1.7 powers of ten. For the 16 metal-organics, hypothetical packings included, log10 of the calculated pressure over the measured one averaged +1.2, +1.9, +0.1 and +2.4, and 9 M(acac)3's entropies of sublimation were 12 to 20% too high, which r²SCAN+rVV10's high enthalpies offset. Hypothetical packings were off by 24% in 25 enthalpies and 15% in 6 temperatures, in rev-vdW-DF2. The worst temperature, ZrBr4's, was off by -44%."], "members": [{"member": "Rh(hfac)(C2H4)2 in Pnma, COD 4077542", "note": "Free Rh(hfac)(C2H4)2 has 1 mode under 15 cm⁻¹ in size. Unless it's only a group's turning, such a mode swings too far in the harmonic model, and each may overstate the pressure two to four times.", "rev-vdW-DF2": 91.1, "r²SCAN-D4": 91.5, "r²SCAN+rVV10": 108.2, "PBE0-D4": 82.5}, {"member": "Ir(hfac)(C2H4)2 in Pnma, hypothetical, packed as its analogue in COD 4077542", "rev-vdW-DF2": 93.4, "r²SCAN-D4": 92.2, "r²SCAN+rVV10": 110.2, "PBE0-D4": 83.6}], "agreement": {"margin": 2.0, "all methods": {"on_each_member's_sign": {"agree": 2, "disagree": 0}, "on_each_pair's_order": {"agree": 0, "disagree": 0, "too_close_to_tell": 1}}, "r²SCAN-D4 against rev-vdW-DF2": {"on_each_member's_sign": {"agree": 2, "disagree": 0}, "on_each_pair's_order": {"agree": 0, "disagree": 0, "too_close_to_tell": 1}, "mean_difference": -0.4, "mean_absolute_difference_as_percent_of_the_mean_size": 0.9, "mean_absolute_difference_in_changes_between_members_as_percent_of_their_mean_size": 69.6}, "r²SCAN+rVV10 against rev-vdW-DF2": {"on_each_member's_sign": {"agree": 2, "disagree": 0}, "on_each_pair's_order": {"agree": 0, "disagree": 0, "too_close_to_tell": 1}, "mean_difference": 17.0, "mean_absolute_difference_as_percent_of_the_mean_size": 18.4, "mean_absolute_difference_in_changes_between_members_as_percent_of_their_mean_size": 13.0}, "PBE0-D4 against rev-vdW-DF2": {"on_each_member's_sign": {"agree": 2, "disagree": 0}, "on_each_pair's_order": {"agree": 0, "disagree": 0, "too_close_to_tell": 1}, "mean_difference": -9.2, "mean_absolute_difference_as_percent_of_the_mean_size": 10.0, "mean_absolute_difference_in_changes_between_members_as_percent_of_their_mean_size": 52.2}}}]}